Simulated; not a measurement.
{"series": "The ions of ZrCpClₙ, in the gas", "what_changes": "the number of Cl ligands, n", "about": "These values are gathered from the members' own records, and the series may have further members that aren't given here. A pair of members is compared in the methods that have both. The methods disagree on it if two put it in opposite orders, each by more than any stated margin, and it's otherwise too close to tell if one is within that margin. Signs are counted likewise. A percentage is null where the mean size is within the margin. Agreement between methods doesn't show that they're right.", "quantities": [{"quantity": "the vertical ionisation energy, in eV", "methods_and_checks": ["Single points in PySCF, in a triple-zeta basis with diffuse functions (quadruple zeta for CCSD(T)), on ωB97X-D3(BJ) structures, with a shared spin–orbit shift and, unless the value is vertical, zero-point energy. A member may never have been made. The check that follows covers only the members that are marked as within it. On 24 measured vertical ionisation energies of transition metals' compounds (d⁰ and d¹⁰ halides and oxides, metallocenes and two carbonyls), ωB97M-V is off by a mean of 0.22 eV (2.3%), which passes the limit of 5% that was set beforehand, as do its trends."], "members": [{"member": "ZrCp", "note": "The doublet of ZrCp lies too close to its quartet to be sure of its spin.", "ωB97M-V": 5.34, "PBE0-D3(BJ)": 5.48, "r²SCAN-D4": 5.49, "B2GP-PLYP-D3(BJ)": 5.32, "CCSD(T)": 5.43}, {"member": "ZrCpCl", "ωB97M-V": 6.23, "PBE0-D3(BJ)": 6.35, "r²SCAN-D4": 6.45, "B2GP-PLYP-D3(BJ)": 6.34, "CCSD(T)": 6.42}, {"member": "ZrCpCl2", "ωB97M-V": 6.97, "PBE0-D3(BJ)": 6.95, "r²SCAN-D4": 6.95, "B2GP-PLYP-D3(BJ)": 6.91, "CCSD(T)": 6.99}, {"member": "ZrCpCl3", "ωB97M-V": 9.82, "PBE0-D3(BJ)": 9.6, "r²SCAN-D4": 9.4, "B2GP-PLYP-D3(BJ)": 9.79}], "agreement": {"margin": 0.05, "all methods": {"on_each_member's_sign": {"agree": 4, "disagree": 0}, "on_each_pair's_order": {"agree": 6, "disagree": 0}}, "PBE0-D3(BJ) against ωB97M-V": {"on_each_member's_sign": {"agree": 4, "disagree": 0}, "on_each_pair's_order": {"agree": 6, "disagree": 0}, "mean_difference": 0.005, "mean_absolute_difference_as_percent_of_the_mean_size": 1.8, "mean_absolute_difference_in_changes_between_members_as_percent_of_their_mean_size": 8.6}, "r²SCAN-D4 against ωB97M-V": {"on_each_member's_sign": {"agree": 4, "disagree": 0}, "on_each_pair's_order": {"agree": 6, "disagree": 0}, "mean_difference": -0.0175, "mean_absolute_difference_as_percent_of_the_mean_size": 2.9, "mean_absolute_difference_in_changes_between_members_as_percent_of_their_mean_size": 14.7}, "B2GP-PLYP-D3(BJ) against ωB97M-V": {"on_each_member's_sign": {"agree": 4, "disagree": 0}, "on_each_pair's_order": {"agree": 6, "disagree": 0}, "mean_difference": 0.0, "mean_absolute_difference_as_percent_of_the_mean_size": 0.8, "mean_absolute_difference_in_changes_between_members_as_percent_of_their_mean_size": 3.7}, "CCSD(T) against ωB97M-V": {"on_each_member's_sign": {"agree": 3, "disagree": 0}, "on_each_pair's_order": {"agree": 3, "disagree": 0}, "mean_difference": 0.1, "mean_absolute_difference_as_percent_of_the_mean_size": 1.6, "mean_absolute_difference_in_changes_between_members_as_percent_of_their_mean_size": 10.4}}}, {"quantity": "the adiabatic ionisation energy, in eV", "methods_and_checks": ["Single points in PySCF, in a triple-zeta basis with diffuse functions (quadruple zeta for CCSD(T)), on ωB97X-D3(BJ) structures, with a shared spin–orbit shift and, unless the value is vertical, zero-point energy. A member may never have been made. Each ion has the lowest form that any start reached. Other isomers weren't searched for, and may lie lower. The check that follows covers only the members that are marked as within it. On 23 measured adiabatic ionisation energies of transition metals' compounds (small oxides, carbonyls, Cp compounds and three monofluorides), ωB97M-V is off by a mean of 0.22 eV (2.9%), which passes the limit of 5% that was set beforehand, as do its trends."], "members": [{"member": "ZrCp", "note": "The doublet of ZrCp lies too close to its quartet to be sure of its spin.", "ωB97M-V": 5.34, "PBE0-D3(BJ)": 5.48, "r²SCAN-D4": 5.5, "B2GP-PLYP-D3(BJ)": 5.32, "CCSD(T)": 5.44}, {"member": "ZrCpCl", "ωB97M-V": 6.21, "PBE0-D3(BJ)": 6.31, "r²SCAN-D4": 6.42, "B2GP-PLYP-D3(BJ)": 6.32, "CCSD(T)": 6.39}, {"member": "ZrCpCl2", "ωB97M-V": 6.91, "PBE0-D3(BJ)": 6.87, "r²SCAN-D4": 6.89, "B2GP-PLYP-D3(BJ)": 6.85, "CCSD(T)": 6.93}, {"member": "ZrCpCl3", "ωB97M-V": 9.32, "PBE0-D3(BJ)": 9.2, "r²SCAN-D4": 9.05, "B2GP-PLYP-D3(BJ)": 9.34}], "agreement": {"margin": 0.05, "all methods": {"on_each_member's_sign": {"agree": 4, "disagree": 0}, "on_each_pair's_order": {"agree": 6, "disagree": 0}}, "PBE0-D3(BJ) against ωB97M-V": {"on_each_member's_sign": {"agree": 4, "disagree": 0}, "on_each_pair's_order": {"agree": 6, "disagree": 0}, "mean_difference": 0.02, "mean_absolute_difference_as_percent_of_the_mean_size": 1.4, "mean_absolute_difference_in_changes_between_members_as_percent_of_their_mean_size": 7.3}, "r²SCAN-D4 against ωB97M-V": {"on_each_member's_sign": {"agree": 4, "disagree": 0}, "on_each_pair's_order": {"agree": 6, "disagree": 0}, "mean_difference": 0.02, "mean_absolute_difference_as_percent_of_the_mean_size": 2.4, "mean_absolute_difference_in_changes_between_members_as_percent_of_their_mean_size": 12.8}, "B2GP-PLYP-D3(BJ) against ωB97M-V": {"on_each_member's_sign": {"agree": 4, "disagree": 0}, "on_each_pair's_order": {"agree": 6, "disagree": 0}, "mean_difference": 0.0125, "mean_absolute_difference_as_percent_of_the_mean_size": 0.8, "mean_absolute_difference_in_changes_between_members_as_percent_of_their_mean_size": 4.4}, "CCSD(T) against ωB97M-V": {"on_each_member's_sign": {"agree": 3, "disagree": 0}, "on_each_pair's_order": {"agree": 3, "disagree": 0}, "mean_difference": 0.1, "mean_absolute_difference_as_percent_of_the_mean_size": 1.6, "mean_absolute_difference_in_changes_between_members_as_percent_of_their_mean_size": 10.2}}}, {"quantity": "the adiabatic electron affinity, in eV", "methods_and_checks": ["Single points in PySCF, in a triple-zeta basis with diffuse functions (quadruple zeta for CCSD(T)), on ωB97X-D3(BJ) structures, with a shared spin–orbit shift and, unless the value is vertical, zero-point energy. A member may never have been made. Each ion has the lowest form that any start reached. Other isomers weren't searched for, and may lie lower. The check that follows covers only the members that are marked as within it. On 36 measured adiabatic electron affinities of transition metals' compounds (mostly oxides and carbonyls, with only two halides), ωB97M-V is off by a mean of 0.20 eV (9.8%), which passes the limit of 12% that was set beforehand, as do its trends."], "members": [{"member": "ZrCp", "note": "The doublet of ZrCp lies too close to its quartet to be sure of its spin. In ωB97M-V, ZrCp⁻ is a mixture of spins (⟨S²⟩ is 2.20, against 2.00 for a pure triplet), and no energy is corrected for that.", "ωB97M-V": 0.64, "PBE0-D3(BJ)": 0.61, "r²SCAN-D4": 0.65, "B2GP-PLYP-D3(BJ)": 0.67, "CCSD(T)": 0.88}, {"member": "ZrCpCl", "note": "The methods disagree on the spin of ZrCpCl⁻: the doublet is lower in ωB97M-V, by up to 0.03 eV. The relaxed ZrCpCl⁻ is taken as the quartet in every method.", "ωB97M-V": 0.68, "PBE0-D3(BJ)": 0.85, "r²SCAN-D4": 0.9, "B2GP-PLYP-D3(BJ)": 0.71, "CCSD(T)": 0.79}, {"member": "ZrCpCl2", "note": "The singlet of ZrCpCl2⁻ lies too close to its triplet to be sure of its spin.", "ωB97M-V": 0.92, "PBE0-D3(BJ)": 0.97, "r²SCAN-D4": 0.98, "B2GP-PLYP-D3(BJ)": 0.85, "CCSD(T)": 0.9}, {"member": "ZrCpCl3", "ωB97M-V": 1.17, "PBE0-D3(BJ)": 1.1, "r²SCAN-D4": 1.09, "B2GP-PLYP-D3(BJ)": 1.0}], "agreement": {"margin": 0.05, "all methods": {"on_each_member's_sign": {"agree": 4, "disagree": 0}, "on_each_pair's_order": {"agree": 4, "disagree": 1, "too_close_to_tell": 1}}, "PBE0-D3(BJ) against ωB97M-V": {"on_each_member's_sign": {"agree": 4, "disagree": 0}, "on_each_pair's_order": {"agree": 5, "disagree": 0, "too_close_to_tell": 1}, "mean_difference": 0.03, "mean_absolute_difference_as_percent_of_the_mean_size": 9.4, "mean_absolute_difference_in_changes_between_members_as_percent_of_their_mean_size": 43.7}, "r²SCAN-D4 against ωB97M-V": {"on_each_member's_sign": {"agree": 4, "disagree": 0}, "on_each_pair's_order": {"agree": 5, "disagree": 0, "too_close_to_tell": 1}, "mean_difference": 0.0525, "mean_absolute_difference_as_percent_of_the_mean_size": 10.9, "mean_absolute_difference_in_changes_between_members_as_percent_of_their_mean_size": 51.9}, "B2GP-PLYP-D3(BJ) against ωB97M-V": {"on_each_member's_sign": {"agree": 4, "disagree": 0}, "on_each_pair's_order": {"agree": 5, "disagree": 0, "too_close_to_tell": 1}, "mean_difference": -0.045, "mean_absolute_difference_as_percent_of_the_mean_size": 8.8, "mean_absolute_difference_in_changes_between_members_as_percent_of_their_mean_size": 38.3}, "CCSD(T) against ωB97M-V": {"on_each_member's_sign": {"agree": 3, "disagree": 0}, "on_each_pair's_order": {"agree": 1, "disagree": 0, "too_close_to_tell": 2}, "mean_difference": 0.11, "mean_absolute_difference_as_percent_of_the_mean_size": 16.5, "mean_absolute_difference_in_changes_between_members_as_percent_of_their_mean_size": 92.9}}}, {"quantity": "the peak of the total cross section for ionisation by electrons, in Å²", "methods_and_checks": ["The binary-encounter-Bethe (BEB) model, on PySCF's Hartree–Fock orbitals with its threshold moved to DFT's ionisation energy, or on G₀W₀'s levels from ωB97X-D3(BJ). Both have core potentials beyond Ne. On 1 measured peak cross section of a transition metal's compound, BEB on Hartree–Fock's levels is off by 0.30 Å² (2.0%), but that is too few to judge."], "members": [{"member": "ZrCp", "note": "The doublet of ZrCp lies too close to its quartet to be sure of its spin.", "BEB on Hartree–Fock's levels": 18.8, "BEB on G₀W₀'s levels": 20.4}, {"member": "ZrCpCl", "BEB on Hartree–Fock's levels": 18.8, "BEB on G₀W₀'s levels": 21.3}, {"member": "ZrCpCl2", "BEB on Hartree–Fock's levels": 20.7, "BEB on G₀W₀'s levels": 23.4}, {"member": "ZrCpCl3", "BEB on Hartree–Fock's levels": 22.6, "BEB on G₀W₀'s levels": 25.9}], "agreement": {"BEB on G₀W₀'s levels against BEB on Hartree–Fock's levels": {"on_each_member's_sign": {"agree": 4, "disagree": 0}, "on_each_pair's_order": {"agree": 5, "disagree": 0, "too_close_to_tell": 1}, "mean_difference": 2.52, "mean_absolute_difference_as_percent_of_the_mean_size": 12.5, "mean_absolute_difference_in_changes_between_members_as_percent_of_their_mean_size": 39.8}}}, {"quantity": "the mean static electronic polarisability, in Å³", "methods_and_checks": ["ωB97M-V without its VV10 term, in PySCF, with all electrons in x2c-TZVPPall and diffuse functions. The polarisability is the electronic part alone, from the dipole in small static fields. The check that follows covers only the members that are marked as within it. On 16 measured polarisabilities (of hydrides, halides, three metallocenes and OsO4), ωB97M-V is off by a mean of 0.31 Å³ (3.6%), which passes the limit of 6% that was set beforehand, as do its trends."], "members": [{"member": "ZrCp", "note": "The doublet of ZrCp lies too close to its quartet to be sure of its spin.", "ωB97M-V": 30.4}, {"member": "ZrCpCl", "ωB97M-V": 17.8}, {"member": "ZrCpCl2", "ωB97M-V": 17.8}, {"member": "ZrCpCl3", "ωB97M-V": 19.5}]}]}